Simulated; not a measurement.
{"formula": "W3CoB4", "space_group": "Pmm2", "property": "orbital make-up of the electronic states", "method": {"name": "r²SCAN, with Löwdin's projections of the states", "program": "our DFT code", "known_error": "In our tests on 61 crystals, our DFT code and VASP agreed within 0.05 eV on a centre and 1 point on a share nine times in ten, but another choice of orbitals often changes a share by 10 to 60% of itself, and typically moves a centre by 0.1 eV, or by 0.3 for an early metal's d and 0.7 for a metal's p."}, "notes": ["Our DFT code projects the states on free atoms' orbitals, made orthogonal by Löwdin's method, and our own script averages over energy, so counts and shares are approximate.", "A shell's centre is the mean energy of the middle 80% of its filled states, over all its element's atoms, and its marks are the means around their 10% and 90% points. Its count includes its share of the bonds, so a formally empty shell has one too.", "Energies are from the Fermi level, and states are counted down to −12 eV, or −17 for W 5d and B 2p. A shell may have gaps between its marks, so its centre is a mean and needn't be a level. Weight in a distant band can pull a mark far out, and the centre too.", "Densities of states are of both spins, and are converged to about 5%, except beside narrow peaks and in dips. Those at the Fermi level are averaged over about 0.1 eV, so beside a steep edge they take in its tail.", "The rest of the states lies in shells that aren't named, such as most elements' outer s, or in no orbital, as between the atoms. Most metals' empty p shells aren't projected on, so their neighbours' counts and shares take in part of that weight.", "These states are calculated without spin–orbit coupling, which would split W 5d.", "The remaining notes are on the crystal's structure and ground state.", "r²SCAN puts the magnetic metals Cr, Fe and Co too low in energy beside many of their compounds, so one that has been made can seem unstable, most of all where that element is among its competing phases."], "structure": {"cell": {"a": 3.063, "b": 3.122, "c": 8.176}, "sites": [["W", "1a", 0, 0, 0], ["W", "1b", 0, 0.5, 0.4861], ["W", "1c", 0.5, 0, 0.6996], ["Co", "1d", 0.5, 0.5, 0.2189], ["B", "1a", 0, 0, 0.2717], ["B", "1b", 0, 0.5, 0.7915], ["B", "1c", 0.5, 0, 0.3919], ["B", "1d", 0.5, 0.5, 0.9225]], "relaxed_in": "r²SCAN", "starting_structure": "a guess, made by putting other elements into another crystal's structure, and relaxing or resizing it with learned potentials"}, "values": {"filled_shells": {"W 5d": {"electrons_per_atom": 4.9, "centre_eV": -4.14, "lower_mark_eV": -8.4, "upper_mark_eV": -0.8}, "Co 3d": {"electrons_per_atom": 7.8, "centre_eV": -2.16, "lower_mark_eV": -4.8, "upper_mark_eV": -0.6}, "B 2p": {"electrons_per_atom": 2.6, "centre_eV": -5.83, "lower_mark_eV": -10.2, "upper_mark_eV": -2.8}}, "states_at_the_fermi_level_per_eV_per_atom": 0.34, "mean_states_per_eV_per_atom_in_ranges_from_the_fermi_level": {"−1.5 to 0 eV": 0.56, "−0.3 to 0 eV": 0.37, "0 to 0.3 eV": 0.29, "0 to 1.5 eV": 0.36}, "shares_at_the_fermi_level_percent": {"W 5d": 59, "Co 3d": 26, "B 2p": 12, "the rest": 3}, "states_at_the_fermi_level_per_eV_per_atom_of_its_element": {"W 5d": 0.53, "Co 3d": 0.72, "B 2p": 0.079}}, "ground_state": {"method": "r²SCAN", "program": "our DFT code", "energy_above_hull_meV_per_atom": 85, "magnetic_order": "none"}, "notes_on_the_results": {"notes": ["Within 1.5 eV of the Fermi level the density of states, per eV and atom and averaged over about 0.1 eV, is highest (0.76) at −0.80 eV. It stays above half of that from −1.48 to −0.23 eV. Within 1.5 eV of the Fermi level it is lowest (0.26) at +0.30 eV."]}, "run_times": {"this_property": ["Our DFT code, r²SCAN single point with density of states (8 atoms, 660 k-points, 3,528-point k-mesh for the density of states): 38 s on 16 vCPUs (Intel Xeon)."]}}